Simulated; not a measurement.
{"formula": "Y3Pd7Ga4", "space_group": "C2/m", "property": "Bader charges", "method": {"name": "r²SCAN, with Bader's analysis of the density", "program": "our DFT code", "known_error": "In our tests on over 100 crystals, our DFT code's and VASP's mean charges of an element differed by 0.01 e in the median, and by about 0.3 e at most, in perchlorates, where our DFT code's match a calculation with all the electrons."}, "notes": ["Sites are numbered by element in the order of the structure's list, and are given only where an element's atoms differ by 0.05 e or more.", "A Bader charge is not an oxidation state: in a salt it's usually smaller, and in an alloy it also counts how the atoms share the space.", "Our own script averages the atoms' charges, and gives any maximum of the density on a bond between two like atoms of a non-metal or metalloid to those atoms.", "Electrons between the atoms, as in an electride, count as an atom's unless the density has a maximum there."], "values": {"mean_charges_e": {"Y": 1.76, "Pd": -0.8, "Ga": 0.08}, "charges_of_unlike_sites_e": {"Pd1": -0.74, "Pd2": -0.77, "Pd3": -0.91, "Pd4": -0.74, "Ga1": 0.15, "Ga2": 0.0}, "mean_basin_volumes_Å3": {"Y": 15.1, "Pd": 20.2, "Ga": 15.4}}, "structure": {"cell": {"a": 15.52, "b": 4.085, "c": 9.575, "beta": 125.17}, "sites": [["Y", "2a", 0, 0, 0], ["Y", "4i", 0.3271, 0, 0.3332], ["Pd", "2c", 0, 0, 0.5], ["Pd", "4i", 0.1633, 0, 0.4253], ["Pd", "4i", 0.3087, 0, 0.9616], ["Pd", "4i", 0.4943, 0, 0.7143], ["Ga", "4i", 0.1135, 0, 0.8356], ["Ga", "4i", 0.3372, 0, 0.729]], "relaxed_in": "r²SCAN", "starting_structure": "a calculated one from the Alexandria database"}, "ground_state": {"method": "r²SCAN", "program": "our DFT code", "energy_above_hull_meV_per_atom": 5, "magnetic_order": "none"}, "run_times": {"this_property": ["Our DFT code, r²SCAN single point with Bader charges (14 atoms, 400 k-points): 30 s on 16 vCPUs (Intel Xeon)."]}}